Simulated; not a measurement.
{"title": "Diffusion of Os through TiC, by C vacancies", "series": ["Guests in TiC, on the C site", "Os in conducting carbides, on a non-metal's site"], "method": "Plane-wave PAW DFT in our DFT code, in a neutral periodic cell of the ideal crystal, of fixed size, at 0 K, with no zero-point energy or spin–orbit coupling. The learned potential PET-OMat-S 1.0 proposed starting structures, and gives none of the values. r²SCAN relaxed them with quicker settings: a 2×2×2 k-mesh, a smearing of 0.2 eV, coarser grids, larger cores for a host's late metals, and plane waves that fade out around 390 eV. r²SCAN's energies are single points at those structures, on a 6×6×6 mesh (interpolated from a coarser one) with that cutoff at 570 eV and a search for lower electronic and magnetic states, and are extrapolated from a smearing of 0.1 eV to none. PBEsol, RPBE and optB86b-vdW gave single points on the coarse mesh, with spin only where r²SCAN has moments and with those structures stretched to each one's own lattice, and take r²SCAN's correction for the mesh.", "search": "The potential found 11 forms and tried 91 paths between them. r²SCAN then made 15 relaxations, screened the saddles that could matter by single points, and made 12 climbing-image elastic bands, from bent starts. No saddle's vibrations were calculated. The search allows one vacancy, within 5.6 Å of the guest, and at most one host atom on a wrong site, so it leaves out clusters of vacancies. This is diffusion through the perfect lattice, while in a real film grain boundaries are often much faster.", "definitions": "The migration barrier is the highest saddle of the lowest path found on which the guest can travel without end, over the defect's lowest form. The pair has to travel as a whole, so the vacancy must also get round the guest, or leave it and come back. A binding energy is positive where the two attract. The activation energies are the highest saddle over the lone guest on its site, with and without the cost of making the vacancy, and hold at low temperature while few guests are paired. But where a vacancy costs less than the binding energy, most guests on these sites are paired in equilibrium, so the one with equilibrium vacancies counts from the pair, and equals the migration barrier. Clusters aren't allowed for. A guest that prefers another sort of site has to pay that difference too. A removed host atom goes to a reservoir at either of two limits. Each is where the host meets that pure element (hexagonal close-packed Ti; diamond) or, if that comes first, where the other element's vacancies cost nothing. Each method has its own limits, which are named as in r²SCAN. These are outer bounds, which ignore antisites, the host's other compounds and any that the guest would form. A relaxation volume is by how much the defect would swell a free crystal, and directions are on the conventional cell's three axes.", "known_errors": "Against measurements, the main method's activation energies with equilibrium vacancies, taken at a pure element's chemical potential or midway between the two and not at these records' narrower limits, were 51% off on average (2.25 eV, and at worst 101% too high, for Mo in MoSi₂) for 10 cases in TiC, ZrC, NbC, NiAl, MoSi₂, TiSi₂, CoSi₂ and TiN, and 9 were too high. That misses our mark for the values. The other functionals erred alike. The cell's size and the search's limits explain a part. The rest, which wasn't tested, is probably that real samples are off stoichiometry, and diffuse by clusters of defects or along boundaries. So diffusion in a real film may be many decades faster. The barrier wasn't checked apart from the other terms. In tests, a final mesh 1.6 times as dense moved 9 barriers by 0.01 eV on average (0.4% of their size, and 0.03 eV at most), and 21 vacancies' formation energies by 0.03 eV on average (1.4% of their size, and 0.13 eV at most). Cells of twice the size moved 14 barriers by 0.09 eV on average (3.0% of their size, and 0.39 eV at most), and 12 vacancies' formation energies by 0.07 eV on average (2.3% of their size, and 0.29 eV at most). VASP in our DFT code's place moved 7 barriers by 0.01 eV on average (0.3% of their size, and 0.02 eV at most), and 4 vacancies' formation energies by 0.01 eV on average (0.3% of their size, and 0.02 eV at most). The search can miss a lower path or form. Of 53 routes that a test searched again, twice as hard and with other potentials, 4 ended with a saddle or a resting form over 0.1 eV lower, and 2 with one that much higher, by up to 23% of the barrier. Binding energies are less sure in proportion. The denser mesh moved 7 of them by 0.03 eV on average (9% of their size, and 0.06 eV at most), and the larger cells moved 10 by 0.04 eV (10%, and 0.14 eV at most).", "doubts": ["Some of these results are doubtful; see the notes after them."], "host": {"name": "TiC", "structure": "rock salt", "space_group": "Fm-3m (225)", "r²SCAN lattice constants, Å": [4.328, 4.328, 4.328], "r²SCAN bulk modulus, GPa": 263, "supercell": "128 sites, at least 12.24 Å from their images", "formation energy, eV per atom": {"r²SCAN": -1.04, "PBEsol": -0.93, "RPBE": -0.88, "optB86b-vdW": -0.97}, "r²SCAN mean Bader charges, e": {"Ti": 1.79, "C": -1.79}, "r²SCAN chemical potentials, in eV from the pure elements'": {"Ti-rich (where C vacancies cost nothing)": {"Ti": -1.29, "C": -0.8}, "C-rich": {"Ti": -2.09, "C": 0.0}}}, "values": {"migration barrier, eV": {"r²SCAN": 2.02, "PBEsol": 1.75, "RPBE": 1.68, "optB86b-vdW": 1.9}, "vacancy's formation energy, eV": {"against pure C": {"r²SCAN": 0.8, "PBEsol": 0.67, "RPBE": 0.5, "optB86b-vdW": 0.86}, "Ti-rich (where C vacancies cost nothing)": {"r²SCAN": 0.0, "PBEsol": 0.0, "RPBE": 0.0, "optB86b-vdW": 0.0}, "C-rich": {"r²SCAN": 0.8, "PBEsol": 0.67, "RPBE": 0.5, "optB86b-vdW": 0.86}}, "activation energy with equilibrium vacancies, eV": {"Ti-rich (where C vacancies cost nothing)": {"r²SCAN": 2.02, "PBEsol": 1.75, "RPBE": 1.68, "optB86b-vdW": 1.9}, "C-rich": {"r²SCAN": 2.02, "PBEsol": 1.75, "RPBE": 1.68, "optB86b-vdW": 1.99}}, "binding energy of the lowest pair, eV": {"r²SCAN": 0.82, "PBEsol": 0.76, "RPBE": 0.7, "optB86b-vdW": 0.77}, "activation energy at a fixed concentration of vacancies, eV": {"r²SCAN": 1.21, "PBEsol": 0.99, "RPBE": 0.98, "optB86b-vdW": 1.13}, "the path's highest hop that moves the guest": {"in which": "the guest moves 1.64 Å", "its top over the lowest pair, eV": {"r²SCAN": 0.89, "PBEsol": 0.86, "RPBE": 0.81, "optB86b-vdW": 0.8}}, "directions": "That barrier is for travel in all three dimensions.", "agreement": "r²SCAN, PBEsol, RPBE and optB86b-vdW put the migration barrier from 1.68 to 2.02 eV, a spread of 17% of r²SCAN's value."}, "rates": {"about": "Each is log₁₀ of a rate in s⁻¹, as ν exp(−E/kT) with that functional's energy. ν is 14 THz, the frequency in a sine-shaped well of the limiting hop's r²SCAN height, length and mass. That leaves out the entropy and the number of equivalent hops, which can add two or more decades, and an error of 0.1 eV is 0.75 decades at 400 °C.", "one pair's passages over the highest saddle": {"100 °C": {"r²SCAN": -14.2, "PBEsol": -10.5, "RPBE": -9.5, "optB86b-vdW": -12.5}, "400 °C": {"r²SCAN": -2.0, "PBEsol": 0.0, "RPBE": 0.6, "optB86b-vdW": -1.1}, "800 °C": {"r²SCAN": 3.6, "PBEsol": 4.9, "RPBE": 5.3, "optB86b-vdW": 4.2}}}, "the lowest form, in r²SCAN": {"form": "The guest lies off the sites, 1.53 Å from the nearest. Empty sites: C (1.5 Å from the guest), C (1.5 Å from the guest).", "guest's nearest atoms' distances, Å": {"Ti": [2.16, 2.16, 2.74, 2.74, 2.74, 2.74], "C": [2.52, 2.52, 2.52, 2.52]}, "guest's Bader charge, e": -1.12, "guest's Bader volume, Å³": 22.9, "guest's moment, μB": 0.0, "relaxation volume, Å³": 15.9, "atoms around the guest (x y z from it, Å)": "Ti 0.00 1.53 -1.53; Ti 0.00 -1.53 1.53; C -2.02 1.06 -1.06; C -2.02 -1.06 1.06; C 2.03 1.06 -1.06; C 2.03 -1.06 1.06; Ti 2.25 -1.10 -1.10; Ti -2.25 1.10 1.10; Ti -2.26 -1.10 -1.10; Ti 2.26 1.10 1.10"}, "the highest saddle, in r²SCAN": {"on a hop in which": "an atom of C moves 1.64 Å", "guest's nearest atoms' distances, Å": {"C": [1.98, 2.09, 2.23], "Ti": [2.21, 2.33, 2.5]}, "guest's Bader charge, e": -0.37, "guest's Bader volume, Å³": 17.7, "guest's moment, μB": 0.0, "relaxation volume, Å³": 19.4, "atoms around the guest (x y z from it, Å)": "C 1.53 0.31 1.22; C 0.17 1.09 -1.77; Ti 0.06 1.73 1.38; C -1.88 1.09 0.51; Ti 0.23 -1.17 -2.01; Ti -2.18 -1.10 0.53; C -1.94 -1.04 -1.68; Ti 2.50 -1.24 0.37; Ti -1.98 1.13 -1.72; Ti 0.15 -1.11 2.69; C 2.35 -1.06 -1.74; Ti 2.30 1.10 -1.84; Ti 0.16 -3.27 0.42; C -2.01 -1.03 2.64; C 0.18 3.46 0.48"}, "path": {"about": "Energies here are r²SCAN's with the quicker settings, over form A, which is the lowest with the final ones. These hops can be repeated without end, and each round advances the guest by 1.53 Å along [1 0 1] on average.", "forms": {"A": {"energy, eV": 0.0, "form": "The guest lies off the sites, 1.53 Å from the nearest. Empty sites: C (1.5 Å from the guest), C (1.5 Å from the guest)."}, "B": {"energy, eV": 0.77, "form": "The guest lies off the sites, 0.83 Å from the nearest. Empty sites: C (0.8 Å from the guest), C (3.1 Å from the guest)."}, "C": {"energy, eV": 0.73, "form": "The guest lies off the sites, 1.13 Å from the nearest. Empty or shared sites: Ti (1.1 Å from the guest), C (1.3 Å from the guest), C (2.9 Å from the guest). An atom of Ti (2.1 Å from the guest) lies off the sites, 1.95 Å from an atom of C."}, "D": {"energy, eV": 1.59, "form": "The guest lies off the sites, 1.15 Å from the nearest. Empty or shared sites: Ti (1.1 Å from the guest), C (1.3 Å from the guest), C (2.3 Å from the guest), C (2.9 Å from the guest). An atom of C (2.0 Å from the guest) lies off the sites, 1.48 Å from an atom of C. An atom of Ti (2.1 Å from the guest) lies off the sites, 2.06 Å from an atom of C."}, "E": {"energy, eV": 1.63, "form": "The guest lies off the sites, 0.72 Å from the nearest. Empty or shared sites: C (0.7 Å from the guest), C (3.0 Å from the guest), C (3.0 Å from the guest). An atom of C (2.1 Å from the guest) lies off the sites, 1.49 Å from an atom of C."}}, "hops": [{"from": "A", "to": "B", "in which": "the guest moves 1.64 Å", "top, eV": 0.86}, {"from": "B", "to": "C", "in which": "an atom of Ti moves 0.85 Å and the guest moves 0.82 Å", "top, eV": 1.05}, {"from": "C", "to": "D", "in which": "an atom of C moves 1.64 Å", "top, eV": 1.95}, {"from": "D", "to": "E", "in which": "an atom of Ti moves 0.89 Å and the guest moves 0.84 Å", "top, eV": 1.71}, {"from": "E", "to": "D", "in which": "an atom of Ti moves 0.89 Å and the guest moves 0.84 Å", "top, eV": 1.71}, {"from": "D", "to": "C", "in which": "an atom of C moves 1.64 Å", "top, eV": 1.95}, {"from": "C", "to": "B", "in which": "an atom of Ti moves 0.85 Å and the guest moves 0.82 Å", "top, eV": 1.05}, {"from": "B", "to": "A", "in which": "the guest moves 1.64 Å", "top, eV": 0.86}]}, "notes_on_the_results": {"doubts": ["A host atom's hop limits the path, and atoms can take wrong sites well under its top. Cycles with two host atoms on wrong sites weren't tried, so the barrier is an upper bound."]}, "run_times": ["r²SCAN relaxation of the perfect supercell, in our DFT code (128 atoms): 61 s on 16 vCPUs (AMD EPYC).", "r²SCAN single points at the full cutoff, on the fine mesh with a search for lower electronic states, and on the coarse mesh, in our DFT code, 2 runs (127 to 128 atoms): 781 to 1,262 s each on 32 vCPUs (AMD EPYC, Intel Xeon).", "single points in PBEsol, RPBE, optB86b-vdW, in our DFT code, 2 runs (127 to 128 atoms): 448 to 660 s each on 8 vCPUs (Intel Xeon).", "relaxations of a reference crystal or molecule in each functional, in our DFT code, 8 runs (2 to 8 atoms): 9 to 30 s each on 8 vCPUs (AMD EPYC).", "a search for forms and paths with the learned potential PET-OMat-S 1.0, which only proposes structures (127 atoms): 1,087 s on 8 vCPUs (AMD EPYC).", "a stretch of the search for the lowest path, which is many r²SCAN relaxations and elastic bands, in our DFT code (127 atoms): 338 s on one H100.", "r²SCAN single points at the full cutoff, on the fine mesh with a search for lower electronic states, and on the coarse mesh, in our DFT code, 5 runs (127 to 128 atoms): 38 to 48 s each on one H100.", "single points in PBEsol, RPBE, optB86b-vdW, in our DFT code, 2 runs (127 to 128 atoms): 11 to 24 s each on one H100.", "a search for single sites' forms with the learned potential PET-OMat-S 1.0, which only proposes structures, 2 runs (127 to 128 atoms): 176 to 354 s each on 4 vCPUs (AMD EPYC).", "r²SCAN relaxations of one site, in our DFT code, 2 runs (127 to 128 atoms): 51 to 1,042 s each on 8 vCPUs (AMD EPYC, AMD EPYC 9755)."]}